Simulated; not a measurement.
{"formula": "Rb2LiBiF6", "space_group": "Fm-3m", "property": "relaxed structure and formation energy", "method": {"name": "r²SCAN", "program": "dft", "known_error": "On oxides and halides in our tests, it missed measured formation enthalpies by 0.07 eV per atom and volumes by 1% on average. Its competing phases and elements may have used any of our builds. Put on one zero, their energies agreed within 0.13 meV per atom in nine of ten, but about one magnetic run in fifty ended in another state."}, "notes": ["A learned potential took the relaxation's first steps, and DFT finished it. No distortion of lower symmetry was looked for, except any that an order of spins or orbitals brings, so the crystal may be unstable against one.", "The values with spin–orbit coupling rest on a further run, with no atom moved. All the others leave it out. In our tests on four compounds of Pb, formation energies lay 0.12 eV per atom below measured enthalpies on average without the coupling, and 0.03 below with it.", "The hull is built from a list of measured and predicted phases of these elements, in the same method. Most of those were relaxed by a learned potential and then loosely by DFT, which in a few left the potential's cell as it was.", "Without spin–orbit coupling, which lowers free atoms of Tl, Pb, Bi and Po, the cohesive energy is too high.", "The formation energy is relative to bcc Rb, bcc Li, rhombohedral Bi and F₂ molecules.", "Our list of phases has no other structure of this formula, so none was compared.", "The relaxed crystal is itself among the listed phases, one from the Materials Project.", "Without spin–orbit coupling, the gap in r²SCAN of a compound of Pb, Bi or Po can be far wider than the real one, as it is in PbTe and Bi₂Te₃.", "With spin–orbit coupling a gap in r²SCAN is usually too narrow, so it needn't be nearer the real one than the gap without."], "values": {"formation_energy_eV_per_atom": -2.856, "energy_above_hull_meV_per_atom": 39, "cohesive_energy_eV_per_atom": 3.92, "band_gap_eV": 5.53, "gap_is_direct": false, "least_direct_gap_eV": 5.86, "density_g_per_cm3": 5.11, "volume_Å3_per_atom": 16.26, "magnetic_order": "none", "formation_energy_with_spin_orbit_eV_per_atom": -2.798, "band_gap_with_spin_orbit_eV": 4.2, "least_direct_gap_with_spin_orbit_eV": 4.65, "dimensions_of_bonding": 3, "is_polar": false, "nearest_neighbours_Å": {"Li–F": 2.08, "Bi–F": 2.26, "Rb–F": 3.06}, "neighbours": {"Rb": "12 F at 3.06 Å [RbF₁₂ cuboctahedron]", "Li": "6 F at 2.08 Å [LiF₆ octahedron]", "Bi": "6 F at 2.26 Å [BiF₆ octahedron]", "F": "1 Li at 2.08 Å, 1 Bi at 2.26 Å and 4 Rb at 3.06 Å"}, "shortest_distances_of_other_pairs_Å": {"Rb–Li": 3.75, "Rb–Bi": 3.75}, "lowest_mixture_of_other_formulas": [{"formula": "Rb2BiF5", "space_group": "Pnma", "share_of_atoms": 0.8, "formation_energy_eV_per_atom": -2.826, "structure_is_from": "Alexandria"}, {"formula": "LiF", "space_group": "Fm-3m", "share_of_atoms": 0.2, "formation_energy_eV_per_atom": -3.171, "structure_is_from": "the Materials Project"}], "energy_above_that_mixture_meV_per_atom": 39}, "structure": {"cell": {"a": 8.665}, "sites": [["Rb", "8c", 0.25, 0.25, 0.25], ["Li", "4a", 0, 0, 0], ["Bi", "4b", 0.5, 0.5, 0.5], ["F", "24e", 0.2397, 0, 0]], "relaxed_in": "r²SCAN", "before_relaxation": {"source": "a calculated one from the Materials Project", "space_group": "Fm-3m", "cell": {"a": 8.853}, "sites": [["Rb", "8c", 0.25, 0.25, 0.25], ["Li", "4a", 0, 0, 0], ["Bi", "4b", 0.5, 0.5, 0.5], ["F", "24e", 0.2425, 0, 0]]}}, "notes_on_the_results": {"notes": ["Through its 6 F, Li shares corners with 6 Bi. Through its 6 F, Bi shares corners with 6 Li. That count leaves out Rb.", "No moments survive from a start with parallel spins.", "The band gap is indirect, from X to a point near k = (0.23, 0.23, 0.23). The least direct gap lies at L. Here k is in the reciprocal axes of the conventional cell."]}, "run_times": {"relaxation_and_ground_state": ["The learned potential PET-MAD, first guess at the structure, which DFT may not use (10 atoms): 11 s on 4 vCPUs (Intel Xeon).", "r²SCAN single point, 3 runs (10 atoms): from 7 s (4×4×4 k-mesh) to 12 s (4×4×4 k-mesh, spin-polarised) on 4 vCPUs (Intel Xeon), summing to 30 s.", "r²SCAN relaxation (10 atoms, 4×4×4 k-mesh, 5 steps): 8 s on 4 vCPUs (Intel Xeon).", "r²SCAN single point with band energies, 3 runs (10 atoms, 4×4×4 k-mesh): from 6 s (bands at 27 k-points) to 9 s (bands at 33 k-points) on 4 vCPUs (Intel Xeon), summing to 21 s.", "r²SCAN+SOC single point with band energies (10 atoms, 4×4×4 k-mesh, bands at 9 k-points): 15 s on 4 vCPUs (Intel Xeon).", "r²SCAN+SOC single point with band energies (10 atoms, 4×4×4 k-mesh, with a search for the band edges over many further k-points): 16 s on 16 vCPUs (Intel Xeon).", "Together these used 9.9 vCPU-minutes."]}}